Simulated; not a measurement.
{"formula": "C20H15OPS2", "space_group": "P-1", "property": "spin–orbit splittings at the band edges", "method": {"name": "r²SCAN with spin–orbit coupling", "program": "dft", "known_error": "In our tests on 11 semiconductors with no atom heavier than tellurium, r²SCAN's split-off energies were typically 5% under the measured ones (in Carrier and Wei, arXiv:cond-mat/0403409), while its gaps are usually too narrow, and its spin splittings have had only one test against measurement (Sakano et al., arXiv:1205.3005)."}, "notes": ["The bands, and so the gap, were made self-consistent with spin–orbit coupling, with no atom moved.", "The crystal has an inversion, which with time reversal keeps every level twofold, so no band's spins are split.", "Coordinates of k are in the reciprocal axes of the conventional cell.", "The remaining notes are on the crystal's structure and ground state.", "In a crystal of molecules, the gap in r²SCAN+rVV10 was typically 35 to 45% narrower than by G₀W₀ in our tests."], "structure": {"cell": {"a": 6.161, "b": 8.372, "c": 16.942, "alpha": 79.86, "beta": 83.43, "gamma": 71.66}, "sites": [["C", "2i", -0.0074, 0.3566, 0.1097], ["C", "2i", 0.0519, 0.2417, 0.9907], ["C", "2i", 0.0864, 0.186, 0.5769], ["C", "2i", 0.1285, 0.2902, 0.5074], ["C", "2i", 0.1606, 0.1626, 0.9217], ["C", "2i", 0.153, 0.2747, 0.052], ["C", "2i", 0.2297, 0.6141, 0.9072], ["C", "2i", 0.2432, 0.0295, 0.7968], ["C", "2i", 0.26, 0.6266, 0.6904], ["C", "2i", 0.2669, 0.0817, 0.6227], ["C", "2i", 0.2859, 0.4941, 0.2697], ["C", "2i", 0.3514, 0.2919, 0.4837], ["C", "2i", 0.3658, 0.7378, 0.7104], ["C", "2i", 0.3803, 0.4555, 0.691], ["C", "2i", 0.389, 0.1235, 0.8943], ["C", "2i", 0.4355, 0.049, 0.8235], ["C", "2i", 0.3929, 0.6054, 0.2883], ["C", "2i", 0.4052, 0.3224, 0.2704], ["C", "2i", 0.4917, 0.0809, 0.5982], ["C", "2i", 0.4681, 0.8137, 0.4714], ["H", "2i", -0.0126, 0.3709, 0.4721], ["H", "2i", 0.0385, 0.3935, 0.1619], ["H", "2i", 0.0861, 0.8158, 0.4031], ["H", "2i", 0.082, 0.6755, 0.6756], ["H", "2i", 0.1089, 0.5428, 0.2538], ["H", "2i", 0.2974, 0.3691, 0.6759], ["H", "2i", 0.3369, 0.2384, 0.0554], ["H", "2i", 0.2997, 0.7395, 0.2864], ["H", "2i", 0.3851, 0.5528, 0.874], ["H", "2i", 0.2943, 0.8159, 0.492], ["H", "2i", 0.3201, 0.2372, 0.2552], ["H", "2i", 0.3851, 0.3742, 0.43], ["H", "2i", 0.3649, 0.9997, 0.3674], ["H", "2i", 0.3955, 0.9871, 0.2071], ["H", "2i", 0.5172, 0.1494, 0.9244], ["P", "2i", 0.1861, 0.9539, 0.7117], ["O", "2i", 0.0622, 0.0332, 0.2854], ["S", "2i", -0.0056, 0.8964, 0.1401], ["S", "2i", 0.2432, 0.6861, 0.9943]], "relaxed_in": "r²SCAN+rVV10", "starting_structure": "a measured one from the Crystallography Open Database"}, "values": {"r²SCAN_gap_without_the_coupling_eV": 2.33, "r²SCAN_gap_with_the_coupling_eV": 2.33, "valence_top_at": "Γ", "conduction_bottom_at": "zone-boundary point k = (0, 0, 0.5)", "valence_spin_splitting_meV": 0, "valence_spin_splitting_coefficient_α_eV_Å": 0, "conduction_spin_splitting_meV": 0, "conduction_spin_splitting_coefficient_α_eV_Å": 0}, "ground_state": {"method": "r²SCAN+rVV10", "program": "dft", "energy_above_hull_meV_per_atom": 188, "magnetic_order": "none"}, "notes_on_the_results": {"notes": ["Without the coupling, neither edge is a threefold level that lies clear of the other bands, so no split-off energy is given.", "The remaining notes are on the crystal's structure and ground state.", "Its volume ends 6% smaller than in the measured structure from which it began. The calculation leaves out thermal and zero-point expansion."]}, "run_times": {"this_property": ["r²SCAN single point, 2 runs (78 atoms): 15 s (16 k-points) and 26 s (48 k-points) on 16 vCPUs (Intel Xeon).", "r²SCAN single point with band energies, 2 runs (78 atoms, 16 k-points): 40 s (bands at 21 k-points) and 74 s (bands at 58 k-points) on 16 vCPUs (Intel Xeon).", "r²SCAN+SOC single point with band energies (78 atoms, 16 k-points, with a search for the band edges over many further k-points): 34 s on 16 vCPUs (Intel Xeon).", "Together these used 50 vCPU-minutes."]}}